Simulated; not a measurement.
{"formula": "Gd(NO3)(OH)2", "space_group": "P2_1", "property": "a lanthanide's 4f levels, the gap with them, and whether a valence holds", "method": {"name": "r²SCAN+U on the 4f shell, starting from the crystal as relaxed in r²SCAN+rVV10", "program": "our DFT code", "settings": {"U": 5, "valence": 3}, "run_in": "r²SCAN+U, with Gd³⁺ and U = 5 eV", "in_general": "The crystal is recalculated, unmoved, with U on the 4f electrons, their spins usually parallel, without spin–orbit coupling or multiplets. Gaps are mostly too narrow: at U = 5 eV, EuO gets 0.3 eV in its measured cell, against 0.9 measured (Steeneken, arXiv:1203.6771), and less if relaxed without U. Trivalent ions' 4f levels lie too low against anions' states (empty ones by 1.5–2.5 eV in four oxides), widening Ce³⁺'s gaps. Our DFT code or VASP gives the states and their weights on the 4f shell, and our own scripts steer the shell to its valence and read the levels from those weights.", "caveats": ["This method tends to put a trivalent ion's 4f levels too low against an anion's states. At U = 5 eV, measured gaps put that error at 1.5 to 2.5 eV for the empty levels of four oxides. Filled levels seem at least as far off, and the error may be different beside other anions.", "The U of 5 eV was chosen here among published values, partly by the measured gaps of the lanthanides' sesquioxides, which may have included this crystal."]}, "structure": {"cell": {"a": 6.245, "b": 3.71, "c": 7.663, "beta": 97}, "sites": [["Gd", "2a", 0.2362, 0, 0.4059], ["N", "2a", 0.28, 0.3772, 0.0686], ["H", "2a", 0.0999, 0.9968, 0.7613], ["H", "2a", 0.3337, 0.4795, 0.6909], ["O", "2a", 0.0229, 0.0049, 0.6437], ["O", "2a", 0.1546, 0.115, 0.0773], ["O", "2a", 0.3138, 0.5116, 0.9296], ["O", "2a", 0.3742, 0.4974, 0.2146], ["O", "2a", 0.3766, 0.4942, 0.574]], "relaxed_in": "r²SCAN+rVV10", "starting_structure": "a measured one from the Crystallography Open Database"}, "values": {"band_gap_with_the_4f_electrons_by_r²SCAN+U_in_eV": 4.11, "position_of_the_highest_filled_4f_level_by_r²SCAN+U_in_eV": -4.3, "position_of_the_lowest_empty_4f_level_by_r²SCAN+U_in_eV": 7.3, "whether_the_4f_shell_keeps_its_valence_in_r²SCAN+U": true}, "notes_on_the_results": {"notes": ["4f levels: our DFT code calculated the crystal again in r²SCAN+U, with U − J = 5 eV on Gd's 4f electrons, which are in the valence, without spin–orbit coupling and without moving an atom. It started Gd as Gd³⁺, 4f⁷, with all 4f spins parallel.", "The shell keeps that count. Its empty orbitals take 0.04 electrons more, by mixing with the neighbours' states.", "The highest filled 4f level is centred 4.3 eV below the top of the filled states that are less than half 4f, and the lowest empty one 7.3 eV above that top. This method tends to put a trivalent ion's 4f levels too low against an anion's states. At U = 5 eV, measured gaps put that error at 1.5 to 2.5 eV for the empty levels of four oxides. Filled levels seem at least as far off, and the error may be different beside other anions.", "Band gap with the 4f electrons: 4.11 eV, from states that are 1% 4f to states that are 0% 4f.", "The spin moment on Gd is 6.91 μB, and the net spin moment 7.00 μB per formula unit."]}, "run_times": {"this_calculation": ["Our DFT code, r²SCAN+U ground state and band edges (18 atoms, 36 k-points, spin-polarised): 2.2 min on 16 vCPUs (Intel Xeon)."]}}